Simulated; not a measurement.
{"formula": "LaGa2Bi", "space_group": "P4/mmm", "property": "relaxed structure and formation energy", "method": {"name": "r²SCAN+rVV10", "program": "dft"}, "notes": ["A learned potential took the relaxation's first steps, and DFT finished it. No distortion of lower symmetry was looked for, except any that an order of spins or orbitals brings, so the crystal may be unstable against one.", "The values with spin–orbit coupling rest on a further run, with no atom moved. All the others leave it out.", "The hull is built from a list of measured and predicted phases of these elements, in the same method. Most of those were relaxed by a learned potential and then loosely by DFT, which in a few left the potential's cell as it was.", "Without spin–orbit coupling, which lowers free atoms of Tl, Pb, Bi and Po, the cohesive energy is too high.", "The formation energy is relative to double hcp La, α-Ga and rhombohedral Bi.", "Our list of phases has no other structure of this formula, so none was compared."], "structure": {"cell": {"a": 4.702, "c": 4.489}, "sites": [["La", "1a", 0, 0, 0], ["Ga", "2e", 0, 0.5, 0.5], ["Bi", "1c", 0.5, 0.5, 0]], "relaxed_in": "r²SCAN+rVV10", "before_relaxation": {"source": "a calculated one from the Alexandria database", "space_group": "P4/mmm", "cell": {"a": 4.748, "c": 4.52}, "sites": [["La", "1a", 0, 0, 0], ["Ga", "2e", 0, 0.5, 0.5], ["Bi", "1c", 0.5, 0.5, 0]]}}, "values": {"formation_energy_eV_per_atom": -0.542, "energy_above_hull_meV_per_atom": 152, "cohesive_energy_eV_per_atom": 3.75, "band_gap_eV": 0.0, "states_at_fermi_level_per_eV_per_atom": null, "unenhanced_sommerfeld_coefficient_mJ_per_K2_per_mol_of_atoms": null, "density_g_per_cm3": 8.15, "volume_Å3_per_atom": 24.81, "magnetic_order": "none", "formation_energy_with_spin_orbit_eV_per_atom": -0.535, "band_gap_with_spin_orbit_eV": 0.0, "states_at_fermi_level_with_spin_orbit_per_eV_per_atom": null, "dimensions_of_bonding": 3, "is_polar": false, "nearest_neighbours_Å": {"Ga–Bi": 3.25, "La–Ga": 3.25}, "neighbours": {"La": "8 Ga at 3.25 Å and 4 Bi at 3.32 Å [cuboctahedron]", "Ga": "4 La at 3.25 Å, 4 Bi at 3.25 Å and 4 Ga at 3.32 Å [cuboctahedron]", "Bi": "8 Ga at 3.25 Å and 4 La at 3.32 Å [cuboctahedron]"}, "lowest_mixture_of_other_formulas": [{"formula": "LaGa4", "space_group": "I4/mmm", "share_of_atoms": 0.5, "formation_energy_eV_per_atom": -0.572, "structure_is_by_analogy": true}, {"formula": "LaGaBi2", "space_group": "P6/mmm", "share_of_atoms": 0.4, "formation_energy_eV_per_atom": -0.695, "structure_is_from": "the Materials Project"}, {"formula": "LaBi", "space_group": "Fm-3m", "share_of_atoms": 0.1, "formation_energy_eV_per_atom": -1.305, "structure_is_from": "the Materials Project"}], "energy_above_that_mixture_meV_per_atom": 152}, "notes_on_the_results": {"notes": ["No lower state came from starting with parallel or opposed spins.", "No value is given for the states at the Fermi level or the Sommerfeld coefficient, since the k-mesh may be too coarse for them."], "on_the_method": {"known_error": "On compounds with a large volume per atom in our tests, it missed measured formation enthalpies by 0.06 eV per atom and volumes by 1.7% on average. Its competing phases and elements may have used any of our builds. Put on one zero, their energies agreed within 0.13 meV per atom in nine of ten, but about one magnetic run in fifty ended in another state."}}, "run_times": {"relaxation_and_ground_state": ["The learned potential PET-MAD, first guess at the structure, which DFT may not use (4 atoms): 11 s on 4 vCPUs (AMD EPYC).", "r²SCAN+rVV10 single point, 10 runs: from 6 s (4 atoms, 384 k-points, light settings) to 15 s (4 atoms, 320 k-points, spin-polarised, light settings) on 4 vCPUs, summing to 96 s.", "r²SCAN+rVV10 relaxation (4 atoms, 360 k-points, 5 steps): 9 s on 4 vCPUs (Intel Xeon).", "r²SCAN+rVV10 relaxation (4 atoms, 2,000 k-points, 5 steps): 10 s on 16 vCPUs (AMD EPYC).", "r²SCAN+rVV10 single point with band energies (4 atoms, 432 k-points, bands at 210 k-points): 13 s on 4 vCPUs (AMD EPYC).", "r²SCAN+rVV10 single point with density of states (4 atoms, 1,372 k-points): 12 s on 4 vCPUs (AMD EPYC).", "r²SCAN+rVV10+SOC single point with density of states (4 atoms, 1,372 k-points): 15 s on 16 vCPUs (AMD EPYC).", "Together these used 16 vCPU-minutes."]}}